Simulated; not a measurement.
{"formula": "La2Au5Sn3", "space_group": "C2/c", "property": "Mössbauer parameters", "of": {"nucleus": "197Au"}, "method": {"name": "r²SCAN", "program": "dft", "known_error": "Those of linear gold(I) were 11 to 38% too small, and those of square-planar gold(III) up to 1.9 mm/s off, most of all where the measured one is near zero."}, "notes": ["Spin–orbit coupling is left out, which can move the gradients at and beside Au and Sn. In our tests it moved some heavy elements' by next to nothing, and Bi's in Bi₂Se₃ by over half.", "Where the asymmetry is near 1, the signs and Vzz's axis say little.", "The line was fitted to shifts from −1.47 to +2.45 mm/s, so one outside that range may be further off."], "caution": "Some of these results are doubtful; see the notes after them.", "values": {"sites": {"Au1": {"isomer_shift_mm_per_s": null, "quadrupole_splitting_mm_per_s": -1.06, "Vzz_1e21_V_per_m2": -9.59, "asymmetry": 0.5, "Vzz_axis": "at 61° to its shortest bond (to Sn)"}, "Au2": {"isomer_shift_mm_per_s": null, "quadrupole_splitting_mm_per_s": 0.38, "Vzz_1e21_V_per_m2": 3.53, "asymmetry": 0.31, "Vzz_axis": "at 59° to its shortest bond (to Sn)"}, "Au3": {"isomer_shift_mm_per_s": null, "quadrupole_splitting_mm_per_s": -0.21, "Vzz_1e21_V_per_m2": -1.99, "asymmetry": 0.29, "Vzz_axis": "at 64° to its shortest bond (to Sn)"}, "Au4": {"isomer_shift_mm_per_s": null, "quadrupole_splitting_mm_per_s": 0.59, "Vzz_1e21_V_per_m2": 4.93, "asymmetry": 0.92, "Vzz_axis": "at 87° to its shortest bond (to Sn)"}}}, "structure": {"cell": {"a": 12.912, "b": 12.943, "c": 6.612, "beta": 120.2}, "sites": [["La", "8f", 0.2368, 0.1286, 0.2458], ["Au", "4e", 0, 0.0133, 0.25], ["Au", "4e", 0, 0.2469, 0.25], ["Au", "4e", 0, 0.7267, 0.25], ["Au", "8f", 0.1441, 0.3832, 0.1732], ["Sn", "4e", 0, 0.5099, 0.25], ["Sn", "8f", 0.1231, 0.131, 0.649]], "relaxed_in": "r²SCAN", "starting_structure": "a calculated one from the Alexandria database"}, "ground_state": {"method": "r²SCAN", "program": "dft", "energy_above_hull_meV_per_atom": 20, "magnetic_order": "none"}, "notes_on_the_results": {"notes": ["The parameters are for atoms at rest. Velocities are for the γ ray of 77.3 keV. The splitting has the sign of eQVzz, for the ground level's tabulated quadrupole moment Q of +547 mb (Stone, IAEA, INDC(NDS)-0833, 2021). A site's number counts its element's sites in the structure's order.", "At Au1 the isomer shift comes out as +2.73 mm/s.", "At Au2 the isomer shift comes out as +1.94 mm/s.", "At Au2, a coarser mesh of k-points changes the quadrupole splitting by 0.02 mm/s.", "At Au3 the isomer shift comes out as +2.34 mm/s.", "At Au3, a coarser mesh of k-points changes the quadrupole splitting by 0.03 mm/s.", "At Au4 the isomer shift comes out as +3.46 mm/s.", "By Löwdin's projections in the DFT code, Au1's d orbitals hold 9.64 electrons, and dxy + dx²−y² − (dxz + dyz)/2 − dz² is +0.01, with z along the axis of Vzz; Au2's d orbitals hold 9.68 electrons, and dxy + dx²−y² − (dxz + dyz)/2 − dz² is −0.02, with z along the axis of Vzz; Au4's d orbitals hold 9.63 electrons, and dxy + dx²−y² − (dxz + dyz)/2 − dz² is −0.01, with z along the axis of Vzz. These counts move charge from anions to cations, so they compare only between sites with like neighbours, and to about 0.03 electron. A positive imbalance makes Vzz more positive, but uneven p orbitals, which aren't counted, often outweigh it.", "The isomer shift is against a source in Pt, from the density at the nucleus by a straight line that is fitted to the measured shifts of 12 sites. It misses those by nearly a fifth of their range, so the shift isn't given as a value."]}, "run_times": {"this_property": ["r²SCAN single point with electric field gradients (20 atoms, 486 k-points): 3.2 min on 16 vCPUs (Intel Xeon).", "r²SCAN single point with electric field gradients on a coarser k-mesh as a check (20 atoms, 245 k-points): 50 s on 16 vCPUs (Intel Xeon).", "r²SCAN single point (20 atoms, 245 k-points): 31 s on 16 vCPUs (AMD EPYC).", "Together these used 73 vCPU-minutes."]}}